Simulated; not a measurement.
{"formula": "C8H9F8N4NiP", "space_group": "P4/nmm", "property": "electric field gradients and quadrupole couplings", "method": {"name": "r²SCAN+rVV10", "program": "our DFT code", "known_error": "In our tests on 74 crystals, none a known magnet or with a U, 83 quadrupole couplings lay typically 10% from the measured ones, but small ones can be far off, and in four salts with nearly degenerate d orbitals Fe's Mössbauer splittings were mostly 1.6 to 3 times too large."}, "notes": ["The gradients are for atoms at rest. Vzz is the tensor's principal value of largest size. A coupling is the size of eQVzz/h, for the isotope's tabulated quadrupole moment Q (Stone, IAEA, INDC(NDS)-0833, 2021). A site's number counts its element's sites in the structure's order.", "The gradient at Ni is less sure than the known error says. In our repeats of gradients over 0.3 × 10²¹ V/m² that passed our other checks, our DFT code's and VASP's sizes differed by over a quarter at 17 of 48 sites of Ni and 12 of 44 of Ir, against 4% of all others.", "The gradients are those of the magnetic state, whose order, uneven filling of the orbitals or slight distortion can give a site a gradient or an asymmetry that the structure's symmetry forbids. Where it makes a site's atoms differ, the largest is given. An NQR line leaves out the hyperfine field of that order, which would split it.", "Our tests had no ²H, and no ¹⁴N in a molecule. Where water or a CH₃, NH₃ or NH₄ group turns, a measured coupling is an average, and can be far smaller.", "The remaining notes are on the crystal's structure and ground state.", "Without a U, the gap in r²SCAN+rVV10 of a compound with moments on an open d shell can be several times too narrow.", "r²SCAN+rVV10 can choose the wrong magnetic order, or give one to a crystal that really has none."], "caution": "Some of these results are doubtful; see the notes after them.", "structure": {"origin_choice": 2, "cell": {"a": 9.747, "c": 6.296}, "sites": [["Ni", "2a", 0.75, 0.25, 0], ["C", "16k", 0.0246, 0.5756, 0.1723], ["P", "2c", 0.25, 0.25, 0.4012], ["N", "8g", 0.1005, 0.8995, 0], ["H", "2b", 0.75, 0.25, 0.5], ["H", "16k", 0.0442, 0.6357, 0.3131], ["F", "2c", 0.25, 0.25, 0.1462], ["F", "2c", 0.25, 0.25, 0.6578], ["F", "4f", 0.75, 0.25, 0.3216], ["F", "8i", 0.25, 0.0832, 0.4023]], "relaxed_in": "r²SCAN+rVV10", "starting_structure": "a measured one from the Crystallography Open Database"}, "values": {"sites": {"Ni": {"Vzz_1e21_V_per_m2": 8.57, "asymmetry": 0.0, "isotope": "61Ni", "quadrupole_coupling_size_MHz": 33.6, "highest_NQR_line_MHz": 16.8}, "C": {"Vzz_1e21_V_per_m2": 3.07, "asymmetry": 0.87}, "P": {"Vzz_1e21_V_per_m2": -0.98, "asymmetry": 0.0}, "N": {"Vzz_1e21_V_per_m2": -7.35, "asymmetry": 0.43, "Vzz_axis": "at right angles to c", "isotope": "14N", "quadrupole_coupling_size_MHz": 3.63, "highest_NQR_line_MHz": 3.12}, "H1": {"Vzz_1e21_V_per_m2": 1.16, "asymmetry": 0.0, "isotope": "2H", "quadrupole_coupling_size_MHz": 0.08, "highest_NQR_line_MHz": 0.06}, "H2": {"Vzz_1e21_V_per_m2": 2.83, "asymmetry": 0.07, "isotope": "2H", "quadrupole_coupling_size_MHz": 0.195, "highest_NQR_line_MHz": 0.15}, "F1": {"Vzz_1e21_V_per_m2": 19.3, "asymmetry": 0.0}, "F2": {"Vzz_1e21_V_per_m2": 19.0, "asymmetry": 0.0}, "F3": {"Vzz_1e21_V_per_m2": 15.7, "asymmetry": 0.06}, "F4": {"Vzz_1e21_V_per_m2": 19.0, "asymmetry": 0.02}}}, "ground_state": {"method": "r²SCAN+rVV10", "program": "our DFT code", "energy_above_hull_meV_per_atom": 182, "magnetic_order": "antiferromagnetic"}, "notes_on_the_results": {"notes": ["By Löwdin's projections, N's p orbital along the axis of Vzz holds 1.56 electrons, and the two across it 1.17 each on average. These counts move charge from anions to cations, so they compare only between sites with like neighbours, and to about 0.03 electron. In our tests such counts followed large changes of a gradient, but not always those of about 10%.", "Where the asymmetry is near 1, Vzz's sign and axis say little."]}, "run_times": {"this_property": ["Our DFT code, r²SCAN+rVV10 single point with electric field gradients (124 atoms, 36 k-points, spin-polarised): 97 s on 16 vCPUs (AMD EPYC).", "Our DFT code, r²SCAN+rVV10 single point (124 atoms, 36 k-points, spin-polarised): 1.7 min on 16 vCPUs (AMD EPYC).", "Together these used 53 vCPU-minutes."]}}